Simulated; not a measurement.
{"formula": "BaHo2Te4", "space_group": "Pnma", "property": "orbital make-up of the electronic states", "method": {"name": "r²SCAN+rVV10, with Löwdin's projections of the states", "program": "our DFT code", "known_error": "In our tests on 61 crystals, our DFT code and VASP agreed within 0.05 eV on a centre and 1 point on a share nine times in ten, but another choice of orbitals often changes a share by 10 to 60% of itself, and typically moves a centre by 0.1 eV, or by 0.3 for an early metal's d and 0.7 for a metal's p."}, "notes": ["Our DFT code projects the states on free atoms' orbitals, made orthogonal by Löwdin's method, and our own script averages over energy, so counts and shares are approximate.", "A shell's centre is the mean energy of the middle 80% of its filled states, over all its element's atoms, and its marks are the means around their 10% and 90% points. Its count includes its share of the bonds, so a formally empty shell has one too.", "Energies are from the valence-band top, and states are counted down to −17 eV. A shell may have gaps between its marks, so its centre is a mean and needn't be a level. Weight in a distant band can pull a mark far out, and the centre too.", "The shares of the highest filled and the lowest empty state are means over any states that are degenerate with them. Those within 0.3 eV can differ, since a flatter band nearby can outweigh that state.", "The rest of the states lies in shells that aren't named, such as most elements' outer s, or in no orbital, as between the atoms. Most metals' empty p shells aren't projected on, so their neighbours' counts and shares take in part of that weight.", "The empty d shell of Ba is projected on for the shares, and not for the counts.", "The d shells of Ba and Ho are wide enough to take in part of the neighbours' states, so their weight in the filled states can be too high.", "These states are calculated without spin–orbit coupling, which would split Ba 5p and Te 5p.", "The remaining notes are on the crystal's structure and ground state.", "Ho is calculated as trivalent, with its 4f electrons held in the core, so their moment and levels are left out. Its PAW file is pslibrary's, regenerated with an added f projector that was set by agreement with VASP.", "Without spin–orbit coupling, a narrow gap in r²SCAN+rVV10 of a compound of Sb, Te, Hg or Tl can be too wide as well as too narrow.", "With spin–orbit coupling a gap in r²SCAN+rVV10 is usually too narrow, so it needn't be nearer the real one than the gap without.", "The ground state's values with spin–orbit coupling are our DFT code's without it, plus the changes that VASP finds in r²SCAN, since our DFT code can't add it with our PAW files that hold 4f electrons in the core."], "caution": "The crystal's structure or ground state is in some doubt; see the notes after the results.", "values": {"filled_shells": {"Ba 5p": {"electrons_per_atom": 6.0, "centre_eV": -13.34, "lower_mark_eV": -13.5, "upper_mark_eV": -12.8}, "Ho 5d": {"electrons_per_atom": 1.9, "centre_eV": null, "lower_mark_eV": null, "upper_mark_eV": -1.2}, "Te 5s": {"electrons_per_atom": 1.7, "centre_eV": -10.43, "lower_mark_eV": -10.9, "upper_mark_eV": -9.9}, "Te 5p": {"electrons_per_atom": 4.8, "centre_eV": -2.04, "lower_mark_eV": -3.4, "upper_mark_eV": -0.9}}, "shares_within_0.3_eV_of_the_valence_band_top_percent": {"Te 5p": 92, "Ho 5d": 5, "Ba 5d": 1, "the rest": 2}, "shares_within_0.3_eV_of_the_conduction_band_bottom_percent": {"Ho 5d": 59, "Ba 5d": 28, "Te 5p": 5, "the rest": 8}, "shares_of_the_highest_filled_state_percent": {"Te 5p": 94, "Ho 5d": 3, "the rest": 2}, "shares_of_the_lowest_empty_state_percent": {"Ho 5d": 59, "Ba 5d": 29, "Te 5p": 2, "the rest": 9}}, "structure": {"cell": {"a": 13.659, "b": 4.43, "c": 16.109}, "sites": [["Ba", "4c", 0.2382, 0.25, 0.17], ["Ho", "4c", 0.0584, 0.25, 0.3906], ["Ho", "4c", 0.0814, 0.25, 0.9037], ["Te", "4c", 0.0912, 0.25, 0.5761], ["Te", "4c", 0.2958, 0.25, 0.8407], ["Te", "4c", 0.3731, 0.25, 0.529], ["Te", "4c", 0.4723, 0.25, 0.284]], "relaxed_in": "r²SCAN+rVV10", "starting_structure": "a measured one from the Crystallography Open Database"}, "ground_state": {"method": "r²SCAN+rVV10", "program": "our DFT code", "energy_above_hull_meV_per_atom": 0, "magnetic_order_without_4f_moments": "none"}, "notes_on_the_results": {"notes": ["Part of Ho 5d lies far down, among the s bands, which pull its lower mark down to −9.4 eV, and can pull its centre too, which comes out at −2.85 eV, so neither is given as a value.", "The highest energy at which Ba 5p holds most of the states is −13.16 eV, and the next band begins 1.80 eV above that.", "The remaining notes are on the crystal's structure and ground state.", "The ground state's band edges weren't searched for again with spin–orbit coupling, so its gap with that may be too wide."]}, "run_times": {"this_property": ["Our DFT code, r²SCAN+rVV10 single point with density of states, 2 runs (28 atoms, 54 k-points, 208-point k-mesh for the density of states): 3.4 to 4.1 min each on 16 vCPUs (AMD EPYC).", "Of these, the runs added for the analysis of the shells (methods run: r²SCAN+rVV10) used 54 vCPU-minutes.", "Of these, the runs added for the analysis of the band edges (methods run: r²SCAN+rVV10) used 65 vCPU-minutes.", "A calculation may also rest on runs that weren't added for it."]}}